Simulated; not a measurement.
{"material": "AlN with Zn on 16.7% of the cation sites and Hf on 16.7% of the cation sites, as a (0001) film at -1% biaxial strain", "series": ["AlN with 8 X on cation sites and 8 Hf on cation sites, in a cell of 48 formula units, as a film at -1% strain: the element X changes", "AlN with 8 Zn on cation sites and 8 X on cation sites, in a cell of 48 formula units, as a film at -1% strain: the element X changes", "AlN with n Zn on cation sites and n Hf on cation sites, in a cell of 48 formula units, as a film at -1% strain: the number n changes", "AlN with 8 Zn on cation sites and 8 Hf on cation sites, in a cell of 48 formula units, as a film: the strain changes"], "method": "Plane-wave PAW DFT in our DFT code, with static nuclei, in a neutral periodic cell of 48 formula units, Al32Zn8Hf8N48. Structures were searched with the learned potential PET-MAD, which also proposed the steps, and relaxed on r²SCAN+rVV10's forces at the k-point (¼, ¼, ¼). Values in r²SCAN, PBEsol and LDA are each relaxed again in that functional, on its own lattice, and HSE06's are single points on the r²SCAN+rVV10 structures. Energies, gaps and charges are taken on four k-points that include Γ, after a search for lower electronic states, which also tries spin in the main method, and in the others if the gap is narrow. A gap is between the last filled and the first empty level there, a defect's included. The smooth cutoff is centred at 570 eV, or 510 eV in HSE06. The film is a bulk cell with no surfaces, whose plane is held at this strain from the same composition's stress-free wurtzite phase (positive is tensile). Its height is free. The cations are in one fixed quasi-random arrangement. Coordinations are Hoppe's effective ones, with their weighted bond lengths. The layered structure is the wurtzite's own cell, relaxed with each column's mean buckling held at zero, so it needn't be a minimum. Two cells' levels are lined up by the mean electrostatic potential at their N atoms. There is no vibrational, surface or interface energy.", "known_errors": ["The checks against measurements give mean differences, for r²SCAN+rVV10 unless another method is named. Our marks were set beforehand. A value's is in brackets, and changes between compositions or stresses have to be within 50% of their size, with 80% going the right way.", "The lattice constant a, against AlScN and GaScN films: 0.8% off on 13 values (mark 1%); the changes are 31% off; 9 of 9 go the right way. This met our marks.", "The ratio c/a, against AlScN, AlBN, GaScN and ZnMgO films: 0.9% off on 20 values (mark 1.5%); the changes are 33% off; 12 of 12 go the right way. This met our marks.", "The HSE06 gap, against AlScN, AlBN, AlYN and ZnMgO films: 12% off on 13 values (mark 10%); the changes are 39% off; 7 of 8 go the right way. This missed our marks.", "The dopant's share past which rock salt is lower than wurtzite, against where it first appears in films: 33% off on 4 values (mark 25%). This missed our marks. It's 49% against 35 to 40% in AlScN, 37% against 58% in ZnMgO, and 19% against 30% in AlCrN.", "Other dopants weren't checked, nor the effects of vacancies or strain.", "VASP's r²SCAN+rVV10 differs by 1% on 7 energies (of 339 meV per formula unit on average).", "In undoped crystals, on 33 energies (of 350 meV per formula unit on average), the differences from the RPA are 3% for r²SCAN+rVV10, 5% for r²SCAN, 9% for PBEsol, 6% for LDA and 4% for HSE06.", "A doped cell's stress-free phases are searched twice, the second time harder. So a lower form may remain.", "Another quasi-random arrangement of the dopants changed 36 energies between phases by 5% on average, and 27 meV per formula unit at most."], "energy_over_the_wurtzite_phase_meV_per_formula_unit": {"layered hexagonal (held flat)": {"r²SCAN+rVV10": 383.3, "r²SCAN": 386.7, "PBEsol": 349.3, "LDA": 358.1, "HSE06": 387.2, "methods_agree_on_the_sign": "yes"}}, "lowest_of_these": {"r²SCAN+rVV10": "wurtzite", "r²SCAN": "wurtzite", "PBEsol": "wurtzite", "LDA": "wurtzite", "HSE06": "wurtzite"}, "changes": {"from": "AlN with Zn on 16.7% of the cation sites and Hf on 16.7% of the cation sites, as a (0001) film at 0% biaxial strain", "the layered hexagonal (held flat) phase's energy over the wurtzite phase's, in meV per formula unit": {"r²SCAN+rVV10": 67.0, "r²SCAN": 65.0, "PBEsol": 65.6, "LDA": 68.7, "HSE06": 65.8, "methods_agree_on_the_sign": "yes"}, "the wurtzite phase's gap, in eV": {"r²SCAN+rVV10": -0.08, "r²SCAN": -0.09, "PBEsol": -0.08, "LDA": -0.08, "HSE06": -0.1, "methods_agree_on_the_sign": "yes"}, "the wurtzite phase's last filled and first empty levels, in eV": {"HSE06": [0.01, -0.08]}}, "phases": {"wurtzite": {"search": "PET-MAD relaxed 17 starts, of which 17 kept this phase, and r²SCAN+rVV10 refined 1.", "r²SCAN+rVV10": {"a_A": 3.181, "c_A": 5.1, "c_over_a": 1.603, "mean_u": 0.3827, "least_and_most_buckling_of_a_column_A": [0.38, 0.7], "volume_per_cation_site_A3": 22.35, "by_element": {"Al": {"coordination": 3.9, "bond_A": 1.89, "bader_charge_e": 2.5}, "Zn": {"coordination": 3.9, "bond_A": 2.026, "bader_charge_e": 1.09}, "Hf": {"coordination": 4.0, "bond_A": 2.035, "bader_charge_e": 2.32}, "N": {"coordination": 3.8, "bond_A": 1.927, "bader_charge_e": -2.23}}, "mean_stress_in_the_plane_GPa": -3.6}, "r²SCAN": {"a_A": 3.186, "c_A": 5.111}, "PBEsol": {"a_A": 3.187, "c_A": 5.103}, "LDA": {"a_A": 3.161, "c_A": 5.058}, "gap_eV": {"r²SCAN+rVV10": 2.31, "r²SCAN": 2.34, "PBEsol": 1.94, "LDA": 1.9, "HSE06": 3.1}}, "layered hexagonal (held flat)": {"r²SCAN+rVV10": {"a_A": 3.181, "c_A": 4.68, "c_over_a": 1.471, "mean_u": 0.5, "least_and_most_buckling_of_a_column_A": [0.0, 0.0], "volume_per_cation_site_A3": 20.51, "by_element": {"Al": {"coordination": 3.3, "bond_A": 1.817, "bader_charge_e": 2.52}, "Zn": {"coordination": 3.2, "bond_A": 1.913, "bader_charge_e": 1.1}, "Hf": {"coordination": 4.1, "bond_A": 2.015, "bader_charge_e": 2.32}, "N": {"coordination": 3.3, "bond_A": 1.855, "bader_charge_e": -2.25}}, "mean_stress_in_the_plane_GPa": -30.9}, "r²SCAN": {"a_A": 3.186, "c_A": 4.707}, "PBEsol": {"a_A": 3.187, "c_A": 4.668}, "LDA": {"a_A": 3.161, "c_A": 4.616}, "gap_eV": {"r²SCAN+rVV10": 1.46, "r²SCAN": 1.53, "PBEsol": 1.08, "LDA": 0.96, "HSE06": 2.29}, "last_filled_and_first_empty_levels'_shifts_from_the_wurtzite_phase_eV": {"HSE06": [0.51, -0.3]}}}, "r²SCAN+rVV10_structure_of_the_wurtzite_phase": {"cell_A": [[9.544, 0.0, 0.0], [0.0, 11.021, 0.0], [0.0, 0.0, 10.2]], "fractional_positions": {"Al": "0.9929 0.0091 0.9986; 0.1653 0.2421 0.0004; 0.0023 0.1620 0.2495; 0.9941 0.0065 0.5014; 0.1622 0.2465 0.5034; 0.9988 0.1687 0.7492; 0.1673 0.4094 0.7485; 0.9990 0.6751 0.2597; 0.1624 0.9294 0.2499; 0.9970 0.4978 0.5150; 0.9875 0.6675 0.7478; 0.1637 0.9339 0.7525; 0.3293 0.1652 0.2544; 0.5032 0.4038 0.2505; 0.5050 0.2433 0.5030; 0.3369 0.4922 0.0014; 0.5057 0.7544 0.9904; 0.5017 0.9279 0.2553; 0.5110 0.7575 0.5069; 0.4992 0.9169 0.7478; 0.8312 0.2400 0.9931; 0.6677 0.1578 0.2548; 0.6685 0.9983 0.5002; 0.8332 0.2444 0.5062; 0.6685 0.1607 0.7426; 0.8268 0.4114 0.7471; 0.6604 0.4997 0.9903; 0.8352 0.9249 0.2545; 0.6713 0.4992 0.5113; 0.8319 0.7558 0.5054; 0.6679 0.6684 0.7522; 0.8332 0.9207 0.7501", "Zn": "0.1669 0.4057 0.2547; 0.3402 0.9989 0.0036; 0.3394 0.0077 0.4998; 0.3322 0.1612 0.7426; 0.5029 0.4117 0.7470; 0.3410 0.6676 0.7568; 0.6674 0.9919 0.9996; 0.8234 0.7622 0.9995", "Hf": "0.9988 0.4948 0.9910; 0.1578 0.7625 0.9801; 0.1715 0.7614 0.5148; 0.5010 0.2424 0.9919; 0.3325 0.6693 0.2275; 0.3370 0.4929 0.4984; 0.8372 0.4090 0.2540; 0.6706 0.6703 0.2453", "N": "0.9970 0.0029 0.1880; 0.1630 0.2385 0.1861; 0.9960 0.1687 0.4368; 0.1518 0.4145 0.4513; 0.9969 0.0060 0.6862; 0.1531 0.2528 0.6857; 0.9982 0.1726 0.9376; 0.1783 0.4087 0.9379; 0.9984 0.5152 0.1921; 0.1513 0.7618 0.1907; 0.9970 0.6635 0.4491; 0.1498 0.9236 0.4338; 0.9968 0.4989 0.7030; 0.1528 0.7589 0.7164; 0.9883 0.6637 0.9302; 0.1549 0.9366 0.9355; 0.3329 0.0003 0.2071; 0.5038 0.2419 0.1980; 0.3322 0.1854 0.4375; 0.5208 0.4102 0.4361; 0.3320 0.9848 0.6904; 0.5116 0.2425 0.6839; 0.3225 0.1685 0.9417; 0.4987 0.4218 0.9472; 0.3449 0.4883 0.1927; 0.5049 0.7666 0.1812; 0.3463 0.6739 0.4344; 0.5140 0.9113 0.4371; 0.3219 0.4981 0.6918; 0.5106 0.7512 0.6883; 0.3382 0.6611 0.9746; 0.4992 0.9071 0.9295; 0.6691 0.9990 0.2019; 0.8331 0.2372 0.1840; 0.6717 0.1646 0.4405; 0.8349 0.4152 0.4541; 0.6683 0.9974 0.6854; 0.8334 0.2489 0.6897; 0.6777 0.1639 0.9263; 0.8190 0.4072 0.9395; 0.6620 0.4912 0.1830; 0.8442 0.7601 0.2041; 0.6709 0.6642 0.4465; 0.8356 0.9176 0.4429; 0.6778 0.5071 0.6917; 0.8310 0.7533 0.6896; 0.6597 0.6609 0.9415; 0.8457 0.9239 0.9310"}}, "run_times": ["one phase's search with PET-MAD, and its r²SCAN+rVV10 relaxations in our DFT code (96 atoms): 194 s on 4 vCPUs (AMD EPYC).", "one phase's search with PET-MAD, and its r²SCAN+rVV10 relaxations in our DFT code (96 atoms): 160 s on 8 vCPUs (AMD EPYC).", "one phase's r²SCAN+rVV10 relaxations in our DFT code as a clamped film, with starts and steps from PET-MAD (96 atoms): 390 s on 8 vCPUs (Intel Xeon).", "one route's r²SCAN+rVV10 relaxations and elastic bands in our DFT code, with starts and steps from PET-MAD (96 atoms): 831 s on 8 vCPUs (AMD EPYC 9755).", "r²SCAN+rVV10 single points in our DFT code, with a search for lower electronic states and Bader charges (96 atoms): 678 s on 8 vCPUs (AMD EPYC 9755).", "the phases, bands and saddle relaxed again in r²SCAN, in our DFT code, with steps from PET-MAD (96 atoms): 591 s on 8 vCPUs (AMD EPYC 9755).", "r²SCAN single points in our DFT code, with a search for lower electronic states (96 atoms): 256 s on 8 vCPUs (AMD EPYC 9755).", "the phases, bands and saddle relaxed again in PBEsol, in our DFT code, with steps from PET-MAD (96 atoms): 452 s on 8 vCPUs (AMD EPYC 9755).", "PBEsol single points in our DFT code, with a search for lower electronic states (96 atoms): 78 s on 8 vCPUs (AMD EPYC 9755).", "the phases, bands and saddle relaxed again in LDA, in our DFT code, with steps from PET-MAD (96 atoms): 639 s on 8 vCPUs (AMD EPYC 9755).", "LDA single points in our DFT code, with a search for lower electronic states (96 atoms): 54 s on 8 vCPUs (AMD EPYC 9755).", "HSE06 single points in our DFT code, with a search for lower electronic states (96 atoms): 29 s on one H100."]}